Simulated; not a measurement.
{"formula": "Sn3O4", "space_group": "P4_2/mbc", "property": "point defect", "of": {"defect": "F on O's site", "site": ["O", "8g", 0.3314, 0.8314, 0.25]}, "method": {"name": "DD-RSH-CAM supercell at one k-point, with the atoms held where r²SCAN left them after a search in PBEsol, and corrected for its size", "program": "VASP 6.6.1, with our DFT code for the band gap and the permittivities, and pydefect 0.10.1 for the correction", "known_error": "Seventeen donors' levels were 0.19 eV from measured ones on average, but the six deeper than 0.1 eV were 0.4 off and the worst 1.7."}, "notes": ["VASP then ran DD-RSH-CAM on four of the defect's structures and on the perfect cell, with the atoms held. Those are the states that were stable in r²SCAN or might become so, and the hybrid hasn't tested any other charge. The valence-band top is the perfect cell's highest level, moved by r²SCAN's step from its k-point to the true top, and the gap of 2.9 eV is DD-RSH-CAM's by our DFT code. These values leave out spin–orbit coupling, which hardly changes the ground state's gap. DD-RSH-CAM's share of exact exchange falls from 100% at short range to 19% at long range, which is the inverse of the crystal's electronic permittivity, and is half way between at 0.4 Å.", "Only the nearest neighbours are listed, so longer bonds may be left out.", "In our tests on nine oxides of Zn, Cd or main-group metals, DD-RSH-CAM's gap was always wider than the measured one, by 0.7 eV on average. So this gap may be too wide, and levels may lie nearer one edge or both than is given.", "The remaining notes are on the crystal's structure and ground state.", "The gap in r²SCAN is typically 20 to 30% too narrow, by our tests."], "values": {"host_band_gap_eV": 2.91, "stable_charges": [1, -1], "transition_levels": [{"charges": "+1/-1", "above_valence_band_eV": 2.12, "below_conduction_band_eV": 0.8}]}, "structure": {"cell": {"a": 8.679, "c": 6.221}, "sites": [["Sn", "4d", 0, 0.5, 0.25], ["Sn", "8h", 0.1482, 0.1657, 0], ["O", "8g", 0.3314, 0.8314, 0.25], ["O", "8h", 0.1002, 0.6245, 0]], "relaxed_in": "r²SCAN", "starting_structure": "a guess, made by putting other elements into another crystal's structure, and relaxing or resizing it with learned potentials"}, "ground_state": {"method": "r²SCAN", "program": "our DFT code", "energy_above_hull_meV_per_atom": 38, "magnetic_order": "none"}, "notes_on_the_results": {"notes": ["Charges from +1 to −1 were calculated, in a supercell of 56 atoms whose images lie 10.7 Å apart. There, at one mean-value k-point, away from Γ, VASP relaxed 14 defect structures with PBEsol, and then, with r²SCAN, the best at each charge that the defect held. A relaxation stops, often at its first step in the second functional, once it is predicted to gain under 4 meV more in the first or 8 meV in the second, and that gain is counted. One that runs out of steps may have up to 50 meV left. The size correction (after Kumagai and Oba) uses a static permittivity of 11.0 to 14.0 by axis. Of three sites it is on the one that is lowest at a charge of +1, by 0.07 and 0.07 eV in PBEsol. Its other charges were started only there, and on another site its levels may differ.", "As the Fermi level rises through the gap, the defect's charge goes from +1 to −1. (+1/−1) lies 2.12 eV above the valence-band top and 0.80 eV below the conduction-band bottom. It takes more than one electron at once (negative U), and there the charge 0 lies 0.49 eV higher.", "Counting from the valence-band top, the study from r²SCAN's energies, in HSE06's gap of 2.4 eV, has (+1/−1) at 1.68 eV. That puts (+1/−1) 0.68 eV below HSE06's conduction-band bottom.", "At a charge of +1, it has 3 Sn at 2.23 to 2.31 Å, where O had 3 Sn at 2.07 to 2.13 Å. At a charge of −1, it has 2 Sn at 2.14 to 2.33 Å, where O had 3 Sn at 2.07 to 2.13 Å (of which 1 Sn is now 2.96 Å away), and lies 1.4 Å off the site.", "The remaining notes are on the crystal's structure and ground state.", "The crystal's relaxation began in space group Pbam with 28 atoms in the primitive cell, and ended within 0.03 Å of the higher symmetry of space group P4_2/mbc."]}, "run_times": {"this_property": ["Our DFT code, r²SCAN DFPT permittivity and Born charges with their ground state (28 atoms, 45 k-points, further k-points of its own for the field's response): 35 s on 16 vCPUs (AMD EPYC).", "Our DFT code, RPA@r²SCAN dielectric matrix at one q-point with its ground state (28 atoms, 2 k-points, 1,955 empty bands, 150 eV screening cutoff): 2.9 min on 16 vCPUs (Intel Xeon).", "Our DFT code, DD-RSH-CAM single point (28 atoms, 36 k-points): 66 s on 32 vCPUs (AMD EPYC).", "Our DFT code, DD-RSH-CAM's screened stand-in single point with band energies (28 atoms, 36 k-points, bands at 1 k-point): 2.5 min on 32 vCPUs (Intel Xeon).", "Our DFT code, r²SCAN single point (28 atoms, 24 k-points): 21 s on 4 vCPUs (Intel Xeon).", "Our DFT code, r²SCAN single point (28 atoms, 72 k-points): 9 s on 16 vCPUs (Intel Xeon).", "Our DFT code, HSE06 single point with band energies (28 atoms, 36 k-points, bands at 1 k-point): 83 s on 32 vCPUs (Intel Xeon).", "Our DFT code, r²SCAN single point with band energies (28 atoms, 54 k-points, bands at 4 k-points): 8 s on 16 vCPUs (Intel Xeon).", "Our DFT code, r²SCAN DFPT Γ-point phonons, permittivity and Born charges with their ground state (28 atoms, 45 k-points, further k-points of its own for the field's response): 3.1 min on 16 vCPUs (Intel Xeon).", "pydefect, finite-size charge corrections, 19 runs: 2 to 3 s each on 4 vCPUs, summing to 50 s.", "Its runs, timed or not, include those on the perfect crystal, and the semilocal search for the defect's structures."]}}